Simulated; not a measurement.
{"property": "core-level binding energies and their shifts (XPS)", "surface": "bare Ta(110)", "species": "What this step leaves on the surface.", "step": "Dissociative adsorption, on bare Ta(110): RuCp₂ dissociates at its bond to Cp", "equation": "RuCp₂ → Ru(C₅H₅)* + C₅H₅*", "notation": "A star marks what is bound to the surface. Cp is cyclopentadienyl.", "molecules": ["RuCp₂, bis(cyclopentadienyl)ruthenium"], "structure_from": "r²SCAN+rVV10 in our DFT code relaxed it, after a search with a learned potential. In that functional the step's energy is -5.26 eV, where a negative one is downhill. That doesn't show that the step occurs, and the product may have lower forms.", "series": ["Core levels after a step on several surfaces: RuCp₂ dissociates at its bond to Cp, changing the surface", "Core levels after a step on bare Ta(110): M(C₅H₅)₂ dissociates at its bond to Cp, changing the central atom M"], "slab": "The slab was cut from the bulk crystal, with 4 atomic layers. The lowest 2 are held at the bulk's places. Here its cell has 64 Ta, Ru, 10 C and 10 H in all, on 1.23 nm², which makes 0.81 of the added species per nm².", "definition": "A binding energy is the energy that takes one electron out of that atom's core shell, with the other electrons relaxed and the nuclei held, as in the main line of an X-ray photoelectron spectrum (XPS). It counts from the Fermi level. For a shift from a gas, the clean face's work function is added. A shift is this line less the other, so that a positive one is a higher binding energy. Its initial-state part is the change in the depth of the shell's Kohn–Sham level without a hole, and its final-state part is the rest, which is negative where the hole is better screened. Satellites, multiplets and vibrations are left out.", "method": "Plane-wave PAW DFT in VASP 6.6.1, in r²SCAN, RPBE and PBEsol, all on that one structure, with a cutoff of 450 eV, real-space projectors, Gaussian smearing of 0.15 eV, a shifted 3×3 mesh, and the Coulomb kernel cut off across the vacuum. The PAW files are Ta_pv, Ru, C and H. Each energy is the difference of two self-consistent total energies, with and without the hole (ΔSCF). The hole is spherical and has no spin, and the rest of the core is frozen. The runs have no spin. The electron goes to the Fermi level. Our own classical correction, for a charge and its mirror image with the calculated dipole, takes out the repulsion of the hole's periodic images. Charges are Bader's, from critic2, and count the hole's own. They're only a rough guide to a shift, since a hole makes its atom's basin swell, and the border between two atoms of one element moves easily. So a species' gain of Bader electrons overstates what the hole draws from the slab, most of all where its atom is bonded to the surface. A bond here is a distance within about 0.4 Å of the sum of two covalent radii.", "scale": "The calculation gives only differences, so each functional is made to match one measured line of each element, which no shift depends on: Ru 3d5/2 at 280 eV from the Fermi level in ruthenium (as given by the X-Ray Data Booklet); C 1s at 290.84 eV in CH4 gas (as given by Wang and Chong, 2025); Ta 4f7/2 at 21.6 eV from the Fermi level in tantalum (as given by the X-Ray Data Booklet).", "known_errors": "Our lab check was on faces of metals, clean and with atoms or small molecules. r²SCAN missed 19 measured shifts of the substrate's own top atoms by 0.07 eV on average, or 20% of their mean size (RPBE by 0.06 eV and PBEsol by 0.06 eV), and by 0.1 at most, and had the right sign in 15 of the 15 of 0.2 eV or more. It missed 34 binding energies by 0.20 eV on average, or 0.05% (RPBE by 0.26 eV and PBEsol by 0.27 eV), and by 0.7 at most. In a change of those from one species or surface to another it missed by 0.29 eV, or 23% of the changes' mean size. That met our own marks. It had no case like this one, with such a species on this sort of substrate, so these values' errors may be larger. A transition metal's own line in a compound is less sure: r²SCAN missed 6 measured shifts of Ti, Cr, Fe and Co between gases by 0.45 eV on average, or 18% (HSE06 by 0.30 eV). The scale of Ru is set in a metallic crystal, and carries over to other materials less well. On such scales r²SCAN's binding energies of gases were off from measurements by -0.1 to +0.1 eV for Sn, -1.2 to -0.3 eV for Ti, -1.1 to -0.3 eV for Cr, +0.3 to +0.4 eV for Fe and +0.2 to +0.9 eV for Co (at most 0.3%), and no other element was tested. A distance between such a line and another element's has that error too, and shifts between like compounds should be surer. On the molecules by which we chose the PAW files, r²SCAN's shifts differed on average from those of all-electron PySCF, whose whole core relaxes, by 0.34 eV for Ru (5%; 3 molecules; 0.07 eV in the final-state part alone), 0.05 eV for C (1%; 10 molecules; 0.03 eV in the final-state part alone) and 0.19 eV for Ta (6%; 3 molecules; 0.07 eV in the final-state part alone). In tests on Al, Cu or Ru, a line moved by 0.02 eV on average and 0.07 at most with the holes twice as far apart, at the same coverage (6 holes, in PBEsol); by 0.01 eV on average and 0.02 at most with a finer k-mesh (6 holes, in PBEsol); by 0.04 eV on average and 0.14 at most with a cutoff of 600 eV and exact projectors (6 holes, in r²SCAN). At the top of a tall species the holes' distance moved one by 0.11 eV. No thicker slab of a metal was tested. No shift of a surface species from a free molecule was checked against measurements, and such a one also has the error of the face's vacuum level. The lines are for this coverage, and include the field of the species in the other cells. In three PBEsol tests outside metals, a quarter of the coverage moved a line by 0.14 to 0.37 eV, or 14 to 27% of the species' change to the vacuum level. A line also depends on its structure: bonds 0.02 Å shorter moved one molecule's Hf 4f by 0.22 eV.", "substrate": {"about": "Its own lines are of a hole in a supercell of 64 atoms of the bulk crystal, at the slab's calculated lattice. The scales' crystals have lattices of their own, so even a pure metal's line can differ a little from the one that sets its scale.", "binding_energy_eV": {"Ta 4f7/2": {"r²SCAN": 21.57, "RPBE": 21.57, "PBEsol": 21.57}}, "clean_face's_work_function_eV": {"r²SCAN": 4.89, "RPBE": 4.66, "PBEsol": 4.88}, "work_function_with_the_species_in_r²SCAN_eV": 4.0}, "lines": [{"line": "Ru 3d5/2", "atom": "Ru1", "which_is": "Ru in C5H5Ru, bonded to 5 C, and to 4 Ta of the surface", "atoms_like_it_with_itself": 1, "bond_lengths_ang": {"C": [2.31, 2.33, 2.34, 2.4, 2.4], "surface Ta": [2.46, 2.49, 2.77, 2.8]}, "height_over_the_clean_face's_outermost_heavy_atom_ang": 1.7, "binding_energy_eV": {"r²SCAN": 279.52, "RPBE": 279.5, "PBEsol": 279.48}, "shifts": [{"from": "free RuCp2's Ru bonded to 10 C", "eV": {"r²SCAN": -1.36, "RPBE": -1.5, "PBEsol": -1.36}, "initial-state_part_in_r²SCAN_eV": 1.68, "final-state_part_in_r²SCAN_eV": -3.04}], "in_r²SCAN": {"bader_charge_without_and_with_the_hole_e": [-0.71, -0.86], "species'_gain_of_bader_electrons_with_the_hole": 1.09, "correction_for_the_hole's_images_already_included_eV": 0.0}}, {"line": "C 1s", "atom": "C2", "which_is": "C in C5H5, bonded to H and 2 C, and to 2 Ta of the surface", "atoms_like_it_with_itself": 4, "bond_lengths_ang": {"H": [1.09], "C": [1.52, 1.53], "surface Ta": [2.32, 2.42]}, "height_over_the_clean_face's_outermost_heavy_atom_ang": 2.0, "binding_energy_eV": {"r²SCAN": 284.06, "RPBE": 284.13, "PBEsol": 284.25}, "shifts": [{"from": "free RuCp2's C bonded to H, 2 C and Ru", "eV": {"r²SCAN": -1.13, "RPBE": -1.23, "PBEsol": -1.08}, "initial-state_part_in_r²SCAN_eV": 1.42, "final-state_part_in_r²SCAN_eV": -2.55}], "in_r²SCAN": {"bader_charge_without_and_with_the_hole_e": [-0.41, -1.18], "species'_gain_of_bader_electrons_with_the_hole": 0.8, "range_of_the_like_atoms'_initial-state_shifts_from_this_one_eV": [-0.05, 0.22], "correction_for_the_hole's_images_already_included_eV": 0.0}}, {"line": "C 1s", "atom": "C3", "which_is": "C in C5H5, bonded to H and 2 C, and to Ta of the surface", "atoms_like_it_with_itself": 1, "bond_lengths_ang": {"H": [1.08], "C": [1.45, 1.46], "surface Ta": [2.22]}, "height_over_the_clean_face's_outermost_heavy_atom_ang": 2.4, "binding_energy_eV": {"r²SCAN": 283.87, "RPBE": 283.9, "PBEsol": 284.02}, "shifts": [{"from": "free RuCp2's C bonded to H, 2 C and Ru", "eV": {"r²SCAN": -1.33, "RPBE": -1.46, "PBEsol": -1.32}, "initial-state_part_in_r²SCAN_eV": 1.43, "final-state_part_in_r²SCAN_eV": -2.76}], "in_r²SCAN": {"bader_charge_without_and_with_the_hole_e": [-0.24, -1.26], "species'_gain_of_bader_electrons_with_the_hole": 0.9, "correction_for_the_hole's_images_already_included_eV": 0.0}}, {"line": "C 1s", "atom": "C4", "which_is": "C in C5H5Ru, bonded to H, 2 C and Ru", "atoms_like_it_with_itself": 5, "bond_lengths_ang": {"H": [1.08], "C": [1.42, 1.43], "Ru": [2.31]}, "height_over_the_clean_face's_outermost_heavy_atom_ang": 3.8, "binding_energy_eV": {"r²SCAN": 284.25, "RPBE": 284.26, "PBEsol": 284.35}, "shifts": [{"from": "free RuCp2's C bonded to H, 2 C and Ru", "eV": {"r²SCAN": -0.95, "RPBE": -1.1, "PBEsol": -0.99}, "initial-state_part_in_r²SCAN_eV": 1.19, "final-state_part_in_r²SCAN_eV": -2.14}], "in_r²SCAN": {"bader_charge_without_and_with_the_hole_e": [-0.15, -1.25], "species'_gain_of_bader_electrons_with_the_hole": 0.79, "range_of_the_like_atoms'_initial-state_shifts_from_this_one_eV": [-0.04, 0.05], "correction_for_the_hole's_images_already_included_eV": -0.03}}, {"line": "Ta 4f7/2", "atom": "Ta5", "which_is": "surface Ta bonded to 10 Ta, and to 3 C of the species", "atoms_like_it_with_itself": 1, "bond_lengths_ang": {"Ta": "2.81 to 3.53", "species C": [2.22, 2.46, 2.46]}, "height_over_the_clean_face's_outermost_heavy_atom_ang": 0.2, "binding_energy_eV": {"r²SCAN": 22.05, "RPBE": 22.02, "PBEsol": 22.02}, "shifts": [{"from": "the substrate's own line", "eV": {"r²SCAN": 0.48, "RPBE": 0.46, "PBEsol": 0.45}, "initial-state_part_in_r²SCAN_eV": 0.48, "final-state_part_in_r²SCAN_eV": 0.0}], "in_r²SCAN": {"bader_charge_without_and_with_the_hole_e": [0.42, -0.32], "correction_for_the_hole's_images_already_included_eV": 0.0}}, {"line": "Ta 4f7/2", "atom": "Ta6", "which_is": "surface Ta bonded to 10 Ta, and to 2 C of the species", "atoms_like_it_with_itself": 3, "bond_lengths_ang": {"Ta": "2.79 to 3.42", "species C": [2.35, 2.43]}, "height_over_the_clean_face's_outermost_heavy_atom_ang": 0.1, "binding_energy_eV": {"r²SCAN": 22.23, "RPBE": 22.18, "PBEsol": 22.18}, "shifts": [{"from": "the substrate's own line", "eV": {"r²SCAN": 0.66, "RPBE": 0.61, "PBEsol": 0.61}, "initial-state_part_in_r²SCAN_eV": 0.71, "final-state_part_in_r²SCAN_eV": -0.05}], "in_r²SCAN": {"bader_charge_without_and_with_the_hole_e": [0.31, -0.42], "range_of_the_like_atoms'_initial-state_shifts_from_this_one_eV": [-0.26, 0.01], "correction_for_the_hole's_images_already_included_eV": 0.0}}, {"line": "Ta 4f7/2", "atom": "Ta7", "which_is": "surface Ta bonded to 10 Ta, and to Ru of the species", "atoms_like_it_with_itself": 2, "bond_lengths_ang": {"Ta": "2.74 to 3.52", "species Ru": [2.46]}, "height_over_the_clean_face's_outermost_heavy_atom_ang": 0.0, "binding_energy_eV": {"r²SCAN": 21.84, "RPBE": 21.82, "PBEsol": 21.82}, "shifts": [{"from": "the substrate's own line", "eV": {"r²SCAN": 0.27, "RPBE": 0.25, "PBEsol": 0.25}, "initial-state_part_in_r²SCAN_eV": 0.24, "final-state_part_in_r²SCAN_eV": 0.03}], "in_r²SCAN": {"bader_charge_without_and_with_the_hole_e": [0.21, -0.55], "range_of_the_like_atoms'_initial-state_shifts_from_this_one_eV": [0.0, 0.05], "correction_for_the_hole's_images_already_included_eV": 0.0}}, {"line": "Ta 4f7/2", "atom": "Ta8", "which_is": "surface Ta bonded to 10 Ta, and to Ru of the species", "atoms_like_it_with_itself": 2, "bond_lengths_ang": {"Ta": "2.81 to 3.39", "species Ru": [2.77]}, "height_over_the_clean_face's_outermost_heavy_atom_ang": 0.1, "binding_energy_eV": {"r²SCAN": 22.19, "RPBE": 22.14, "PBEsol": 22.15}, "shifts": [{"from": "the substrate's own line", "eV": {"r²SCAN": 0.63, "RPBE": 0.57, "PBEsol": 0.58}, "initial-state_part_in_r²SCAN_eV": 0.75, "final-state_part_in_r²SCAN_eV": -0.12}], "in_r²SCAN": {"bader_charge_without_and_with_the_hole_e": [0.21, -0.52], "correction_for_the_hole's_images_already_included_eV": 0.0}}], "agreement_of_the_functionals": {"shifts_whose_sign_they_agree_on": 8, "shifts_whose_sign_they_disagree_on": 0, "their_mean_span": "0.09 eV, or 11% of the shifts' mean size"}, "clean_face's_top_atoms'_binding_energies_in_r²SCAN_eV": ["Ta bonded to 10 Ta, 0.0 Å deep: 21.91", "Ta bonded to 14 Ta, 2.2 Å deep: 21.58"], "structure": {"about": "In Å, with z along the outward normal. The atoms with lines are numbered, and the rest of the species and the slab's nearest atoms follow.", "cell_ang": [[11.41, 0.0, 0.0], [-3.803, 10.757, 0.0], [0.0, 0.0, 21.0]], "atoms": ["Ru1 0.00 0.00 0.00", "C2 1.64 -4.37 0.23", "C3 0.98 -6.66 0.64", "C4 0.44 0.91 2.07", "Ta5 0.85 -6.81 -1.57", "Ta6 3.72 -6.61 -1.60", "Ta7 1.00 1.43 -1.74", "Ta8 1.88 -1.24 -1.61", "C 0.47 -5.32 0.36", "C 2.40 -6.67 0.34", "C 2.90 -5.25 0.23", "H 1.67 -3.55 0.94", "H -0.44 -5.00 0.86", "H 0.47 -7.38 1.26", "H 3.03 -7.44 0.80", "H 3.66 -4.96 0.96", "C -0.98 0.78 1.98", "C 1.00 -0.39 2.07", "C -0.07 -1.33 1.99", "C -1.28 -0.61 1.94", "H -1.70 1.58 2.00", "H 0.99 1.84 2.15", "H 2.05 -0.63 2.14", "H 0.03 -2.41 1.99", "H -2.27 -1.04 1.86", "Ta 2.91 -3.95 -1.67", "Ta 0.09 -4.10 -1.60", "Ta -1.04 -1.44 -1.75", "Ta 1.88 2.70 -4.00", "Ta -1.89 1.25 -1.64", "Ta 2.83 0.00 -3.98", "Ta 4.72 -5.38 -3.97", "Ta 3.86 1.29 -1.74", "Ta -2.01 -6.70 -1.75", "Ta -0.02 -8.08 -3.99", "Ta -0.02 0.00 -4.01", "Ta 4.74 -1.41 -1.74", "Ta 2.82 -8.07 -3.94", "Ta 6.62 -6.76 -1.73", "Ta 0.94 -2.69 -3.95", "Ta 1.88 -5.38 -3.92", "Ta -0.97 -9.35 -1.74", "Ta 5.77 -4.07 -1.74", "Ta -0.97 -5.38 -3.95", "Ta 3.79 -2.67 -4.03"]}, "run_times": ["the ground state of a slab in VASP, in PBEsol and then RPBE and then r²SCAN (85 atoms): 1,873 s on 16 vCPUs (Intel Xeon).", "a core hole of a slab in VASP, in PBEsol and then RPBE and then r²SCAN, 8 runs (85 atoms): 1,842 to 2,944 s each on 16 vCPUs (AMD EPYC, Intel Xeon)."]}